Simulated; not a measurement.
{"formula": "Mg5Ag4", "space_group": "I4/mmm", "property": "relaxed structure and formation energy", "method": {"name": "r²SCAN", "program": "dft", "known_error": "On alloys and other crystals with few anions or none in our tests, it missed measured formation enthalpies by 0.05 eV per atom and volumes by 1.5% on average. Its competing phases and elements may have used any of our builds. Put on one zero, their energies agreed within 0.13 meV per atom in nine of ten, but about one magnetic run in fifty ended in another state."}, "notes": ["The hull is built from a list of measured and predicted phases of these elements, in the same method. Most of those were relaxed by a learned potential and then loosely by DFT, which in a few left the potential's cell as it was.", "In our tests the cohesive energies of 22 transition metals missed by 0.4 eV per atom on average, and a compound carries its elements' errors in proportion.", "The states at the Fermi level are averaged over about 0.1 eV.", "A label such as Mg1 counts that element's sites, in the structure's order.", "The formation energy is relative to hcp Mg and fcc Ag."], "values": {"formation_energy_eV_per_atom": -0.148, "energy_above_hull_meV_per_atom": 46, "cohesive_energy_eV_per_atom": 2.37, "band_gap_eV": 0.0, "states_at_fermi_level_per_eV_per_atom": 0.27, "unenhanced_sommerfeld_coefficient_mJ_per_K2_per_mol_of_atoms": 0.63, "density_g_per_cm3": 5.48, "volume_Å3_per_atom": 18.64, "magnetic_order": "none", "dimensions_of_bonding": 3, "is_polar": false, "nearest_neighbours_Å": {"Mg–Ag": 2.82}, "neighbours": {"Mg1": "8 Ag at 2.90 Å and 4 Mg at 3.13 Å", "Mg2": "6 Ag (4 at 2.82 and 2 at 3.26 Å) and 8 Mg (5 at 3.05 to 3.13 and 3 at 3.51 to 3.53 Å)", "Ag": "8 Mg (4 at 2.82, 2 at 2.90 and 2 at 3.26 Å) and 4 Ag (2 at 2.89 and 2 at 3.27 Å)"}, "lowest_mixture_of_other_formulas": [{"formula": "MgAg", "space_group": "Pm-3m", "share_of_atoms": 0.667, "formation_energy_eV_per_atom": -0.211, "structure_is_from": "the Materials Project"}, {"formula": "Mg2Ag", "space_group": "Fd-3m", "share_of_atoms": 0.333, "formation_energy_eV_per_atom": -0.16, "structure_is_from": "Alexandria"}], "energy_above_that_mixture_meV_per_atom": 46}, "structure": {"cell": {"a": 9.783, "c": 3.505}, "sites": [["Mg", "2a", 0, 0, 0], ["Mg", "8i", 0.3197, 0, 0], ["Ag", "8h", 0.3329, 0.3329, 0]], "relaxed_in": "r²SCAN", "before_relaxation": {"source": "a calculated one from the Alexandria database", "space_group": "I4/mmm", "cell": {"a": 9.477, "c": 3.819}, "sites": [["Mg", "2a", 0, 0, 0], ["Mg", "8i", 0.3219, 0, 0], ["Ag", "8h", 0.3336, 0.3336, 0]]}}, "notes_on_the_results": {"notes": ["DFT reaches this structure both by itself and after a learned potential has taken the relaxation's first steps. No distortion of lower symmetry was looked for, except any that an order of spins or orbitals brings, so the crystal may be unstable against one.", "Another structure of this formula, one from Alexandria in space group P6_3/mcm, lies 9 meV per atom below the crystal. That structure has a formation energy of −0.157 eV per atom and 18.7 Å³ per atom, and is listed with 18 atoms in its primitive cell. On its own mesh of k-points, that structure's gap is zero in r²SCAN.", "No lower state came from starting with parallel spins."]}, "run_times": {"relaxation_and_ground_state": ["The learned potential PET-MAD, first guess at the structure, which DFT may not use (9 atoms): 13 s on 4 vCPUs (Intel Xeon).", "r²SCAN single point, 10 runs (9 atoms): from 10 s (180 k-points, light settings) to 25 s (648 k-points) on 4 vCPUs (Intel Xeon), summing to 2.7 min.", "r²SCAN relaxation, 5 runs (9 atoms): from 5 s (320 k-points, 7 steps) to 20 s (648 k-points, 8 steps) on 16 vCPUs, summing to 54 s.", "r²SCAN relaxation (9 atoms, 81 k-points, 4 steps): 12 s on 4 vCPUs (Intel Xeon).", "r²SCAN single point with band energies (9 atoms, 375 k-points, bands at 134 k-points): 5 s on 16 vCPUs (AMD EPYC).", "Together these used 28 vCPU-minutes."]}}